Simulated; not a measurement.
{"formula": "C3H8ON2", "space_group": "P2_12_12", "property": "relaxed structure and formation energy", "method": {"name": "r²SCAN+rVV10", "program": "dft", "known_error": "On molecular and organic crystals with hydrogen in our tests, none with a Hubbard U, it put 14 formation energies 0.1 eV per atom below their measured enthalpies, and made volumes 5% too small, on average. Its competing phases and elements may have used any of our builds. Put on one zero, their energies agreed within 0.13 meV per atom in nine of ten, but about one magnetic run in fifty ended in another state."}, "notes": ["The hull is built from a list of measured and predicted phases of these elements, in the same method. Most of those were relaxed by a learned potential and then loosely by DFT, which in a few left the potential's cell as it was.", "The formation energy leaves out zero-point energy, which matters with so much hydrogen, and in our tests those of compounds rich in N–H bonds lay 0.06 to 0.19 eV per atom below their measured enthalpies.", "The cohesive energy is relative to free atoms, and not to free molecules.", "An organic compound can lie far above the hull and still keep, since its bonds change only over high barriers.", "A label such as C1 counts that element's sites, in the structure's order.", "The formation energy is relative to graphite, H₂ molecules, O₂ molecules and N₂ molecules.", "In a crystal of molecules, the gap in r²SCAN+rVV10 was typically 35 to 45% narrower than by G₀W₀ in our tests."], "values": {"formation_energy_eV_per_atom": -0.348, "energy_above_hull_meV_per_atom": 93, "cohesive_energy_eV_per_atom": 4.22, "band_gap_eV": 5.11, "gap_is_direct": true, "least_direct_gap_eV": 5.11, "density_g_per_cm3": 1.3, "volume_Å3_per_atom": 8.01, "magnetic_order": "none", "dimensions_of_bonding": 0, "is_polar": false, "nearest_neighbours_Å": {"H–N": 1.02, "C–H": 1.09, "C–O": 1.25}, "neighbours": {"C1": "1 O at 1.25 Å and 2 N at 1.35 Å", "C2": "3 H at 1.09 Å and 1 N at 1.44 Å", "H1, H2 and H4": "1 C at 1.09 Å", "H3": "1 N at 1.02 Å, facing 1 O at 1.89 Å (N–H···O 150°)", "O": "1 C at 1.25 Å", "N": "1 H at 1.02 Å and 2 C at 1.35 and 1.44 Å (C–N–C 122°)"}, "lowest_mixture_of_other_formulas": [{"formula": "NH3·H2O", "space_group": "Pbca", "share_of_atoms": 0.5, "formation_energy_eV_per_atom": -0.675}, {"formula": "NH3", "space_group": "P2_13", "share_of_atoms": 0.286, "formation_energy_eV_per_atom": -0.365, "structure_is_from": "the Materials Project"}, {"formula": "C", "share_of_atoms": 0.214}], "energy_above_that_mixture_meV_per_atom": 93}, "measured": ["Measured at 100 K: a = 4.910 Å, b = 10.852 Å and c = 4.577 Å (Näther et al., Acta Crystallographica B, 2012; COD 2105329). The relaxed volume is 8.0% smaller. In the measured cell, the relaxed fractional coordinates put every atom but H within 0.13 Å of its measured place, and every H within 0.37 Å. A measured place of H is often rough, above all where it was found with X-rays, which hardly see H and put it too near the atom that it is bonded to.", "Measured: volume 8.71 Å³/atom (100 K, diffraction).", "Measured: volume 8.77 Å³/atom (150 K, diffraction)."], "structure": {"cell": {"a": 4.675, "b": 10.575, "c": 4.539}, "sites": [["C", "2a", 0, 0, 0.2132], ["C", "4c", 0.1179, 0.6573, 0.7703], ["H", "4c", -0.0499, 0.6796, 0.612], ["H", "4c", 0.0198, 0.6085, 0.9566], ["H", "4c", 0.1628, 0.0712, 0.5939], ["H", "4c", 0.209, 0.7463, 0.8501], ["O", "2a", 0, 0, 0.9377], ["N", "4c", 0.1733, 0.077, 0.3707]], "relaxed_in": "r²SCAN+rVV10", "before_relaxation": {"source": "a measured one from the Crystallography Open Database", "space_group": "P2_12_12", "cell": {"a": 4.91, "b": 10.852, "c": 4.577}, "sites": [["C", "2a", 0, 0, 0.2168], ["C", "4c", 0.1427, 0.6562, 0.7676], ["H", "4c", 0.0198, 0.6912, 0.6207], ["H", "4c", 0.0366, 0.6096, 0.9115], ["H", "4c", 0.159, 0.068, 0.567], ["H", "4c", 0.241, 0.7229, 0.8663], ["O", "2a", 0, 0, 0.9456], ["N", "4c", 0.1643, 0.0749, 0.3735]]}}, "notes_on_the_results": {"notes": ["DFT reaches this structure both by itself and after a learned potential has taken the relaxation's first steps. No distortion of lower symmetry was looked for, except any that an order of spins or orbitals brings, so the crystal may be unstable against one.", "Its volume ends 8% smaller than in the measured structure from which it began. The calculation leaves out thermal and zero-point expansion.", "The strongest bonds, judged by their lengths, form separate C₃H₈ON₂ groups, and the shortest contact between those is H–O at 1.89 Å. Between atoms other than H it is O–N at 2.82 Å.", "Another structure of this formula, one from the Materials Project in space group P2_1/c, made of separate C₃H₈ON₂ molecules whose atoms are bonded differently, lies 6 meV per atom below the crystal. That structure has a formation energy of −0.354 eV per atom and 7.5 Å³ per atom, and is listed with 56 atoms in its primitive cell. On its own mesh of k-points, that structure's gap is 5.3 eV in r²SCAN+rVV10.", "No moments survive from a start with parallel spins.", "The band gap is direct, at Γ. The valence bands are as high at a point near k = (0.15, 0, 0), to within 0.01 eV. Here k is in the reciprocal axes of the conventional cell."]}, "run_times": {"relaxation_and_ground_state": ["r²SCAN+rVV10 single point, 2 runs (28 atoms, spin-polarised): 4 s (48 k-points) and 10 s (40 k-points) on 16 vCPUs.", "r²SCAN+rVV10 relaxation, 5 runs (28 atoms): from 8 s (48 k-points, 2 steps) to 26 s (40 k-points, 13 steps) on 16 vCPUs (Intel Xeon), summing to 73 s.", "r²SCAN+rVV10 single point with band energies (28 atoms, 48 k-points, bands at 86 k-points): 21 s on 16 vCPUs (Intel Xeon).", "r²SCAN+rVV10 single point with band energies (28 atoms, 48 k-points, bands at 11 k-points): 18 s on 4 vCPUs (Intel Xeon).", "Together these used 30 vCPU-minutes."]}}